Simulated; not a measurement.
{"series": "Dopants on 6.25% of the Se sites of γ-InSe (1.1×10²¹ cm⁻³)", "what_changes": "the dopant", "about": "These values are gathered from the members' own records, and the series may have further members that aren't given here. A pair of members is compared in the methods that have both. The methods disagree on it if two put it in opposite orders, each by more than any stated margin, and it's otherwise too close to tell if one is within that margin. Signs are counted likewise. A percentage is null where the mean size is within the margin. Agreement between methods doesn't show that they're right.", "quantities": [{"quantity": "free electrons for each dopant, with holes negative", "methods_and_checks": ["Plane-wave PAW calculations in VASP 6.6.1 (our patched build) of ordered supercells with the undoped lattice, on r²SCAN's structures (with rVV10 in a layered host), with no spin–orbit coupling. Our own script unfolds their bands onto the host's."], "agreement": {"margin": 0.15, "all methods": {"on_each_pair's_order": {"agree": 2, "disagree": 0, "too_close_to_tell": 1}}, "r²SCAN against HSE06": {"on_each_pair's_order": {"agree": 2, "disagree": 0, "too_close_to_tell": 1}, "mean_difference": 0.0, "mean_absolute_difference_as_percent_of_the_mean_size": 0.0}, "LAK against HSE06": {"on_each_pair's_order": {"agree": 2, "disagree": 0, "too_close_to_tell": 1}, "mean_difference": 0.0, "mean_absolute_difference_as_percent_of_the_mean_size": 0.0}, "TASK against HSE06": {"on_each_pair's_order": {"agree": 0, "disagree": 0, "too_close_to_tell": 1}, "mean_difference": 0.0, "mean_absolute_difference_as_percent_of_the_mean_size": 0.0}}}, {"quantity": "the gap between the cell's own filled and empty bands, at the undoped lattice, in eV", "methods_and_checks": ["Plane-wave PAW calculations in VASP 6.6.1 (our patched build) of ordered supercells with the undoped lattice, on r²SCAN's structures (with rVV10 in a layered host), with no spin–orbit coupling. Our own script unfolds their bands onto the host's. It's over the k-points that were run, and counts the dopant's own bands. It's negative where they overlap, and isn't given where the carriers are clearly free or a band is partly filled. "], "agreement": {"margin": 0.01, "all methods": {"on_each_pair's_order": {"agree": 1, "disagree": 0}}, "r²SCAN against TASK": {"on_each_pair's_order": {"agree": 1, "disagree": 0}, "mean_difference": -0.296, "mean_absolute_difference_as_percent_of_the_mean_size": 241.1}, "LAK against TASK": {"on_each_pair's_order": {"agree": 1, "disagree": 0}, "mean_difference": -0.086, "mean_absolute_difference_as_percent_of_the_mean_size": 69.9}}}, {"quantity": "the change in the gap between the host's band edges, at the undoped lattice, in eV", "methods_and_checks": ["Plane-wave PAW calculations in VASP 6.6.1 (our patched build) of ordered supercells with the undoped lattice, on r²SCAN's structures (with rVV10 in a layered host), with no spin–orbit coupling. Our own script unfolds their bands onto the host's. None of these functionals has the carriers' dynamical screening, which narrows a real doped crystal's gap, and only the hybrid has part of their exchange. The gap's narrowing by carriers missed our check: for Si in β-Ga₂O₃ and Zn in GaAs, HSE06 gave only about 12% of that inferred from measurements, and the meta-GGAs about 5%. For 11 isovalent dopants in tetrahedral hosts and In₂O₃, HSE06's change of gap, with the lattice free, always had the measured sign, and a median error of 0.02 eV, or 18% (15 to 34% in the meta-GGAs). It missed our check on the differences between one host's dopants. The array's shape matters. For 147 dopants in two shapes of cell, scaled to one concentration, r²SCAN's change of gap differed by a median of 0.012 eV (28% of it), and for one in ten by over 0.04 eV, or more than its own size. The edges are the host's own, at Z and at Z, and each is the mean of any states that the dopant splits, at one k-point of the cell. Its own states, a split-off one or another valley may lie further into the gap."], "agreement": {"margin": 0.01, "all methods": {"on_each_pair's_order": {"agree": 1, "disagree": 0}}, "TASK against r²SCAN": {"on_each_pair's_order": {"agree": 1, "disagree": 0}, "mean_difference": -0.0465, "mean_absolute_difference_as_percent_of_the_mean_size": 37.1}, "HSE06 against r²SCAN": {"on_each_pair's_order": {"agree": 1, "disagree": 0}, "mean_difference": -0.0985, "mean_absolute_difference_as_percent_of_the_mean_size": 78.5}, "LAK against r²SCAN": {"on_each_pair's_order": {"agree": 1, "disagree": 0}, "mean_difference": -0.0185, "mean_absolute_difference_as_percent_of_the_mean_size": 14.7}}}, {"quantity": "the change in the gap once the lattice is free, in eV", "methods_and_checks": ["Plane-wave PAW calculations in VASP 6.6.1 (our patched build) of ordered supercells with the undoped lattice, on r²SCAN's structures (with rVV10 in a layered host), with no spin–orbit coupling. Our own script unfolds their bands onto the host's. None of these functionals has the carriers' dynamical screening, which narrows a real doped crystal's gap, and only the hybrid has part of their exchange. The gap's narrowing by carriers missed our check: for Si in β-Ga₂O₃ and Zn in GaAs, HSE06 gave only about 12% of that inferred from measurements, and the meta-GGAs about 5%. For 11 isovalent dopants in tetrahedral hosts and In₂O₃, HSE06's change of gap, with the lattice free, always had the measured sign, and a median error of 0.02 eV, or 18% (15 to 34% in the meta-GGAs). It missed our check on the differences between one host's dopants. The array's shape matters. For 147 dopants in two shapes of cell, scaled to one concentration, r²SCAN's change of gap differed by a median of 0.012 eV (28% of it), and for one in ten by over 0.04 eV, or more than its own size. The edges are the host's own, at Z and at Z, and each is the mean of any states that the dopant splits, at one k-point of the cell. Its own states, a split-off one or another valley may lie further into the gap. To that is added the undoped host's change of gap, in r²SCAN+rVV10, under the strain that would free the doped cell."], "agreement": {"margin": 0.01, "all methods": {"on_each_pair's_order": {"agree": 1, "disagree": 0}}, "TASK against r²SCAN": {"on_each_pair's_order": {"agree": 1, "disagree": 0}, "mean_difference": -0.047, "mean_absolute_difference_as_percent_of_the_mean_size": 13.5}, "HSE06 against r²SCAN": {"on_each_pair's_order": {"agree": 1, "disagree": 0}, "mean_difference": -0.0985, "mean_absolute_difference_as_percent_of_the_mean_size": 28.4}, "LAK against r²SCAN": {"on_each_pair's_order": {"agree": 1, "disagree": 0}, "mean_difference": -0.019, "mean_absolute_difference_as_percent_of_the_mean_size": 5.5}}}, {"quantity": "the lattice's mean linear strain over the dopants' density, in Å³", "methods_and_checks": [{"for": ["N", "P", "As", "Br"], "about": "r²SCAN+rVV10 in VASP 6.6.1 (our patched build): the stress of an ordered supercell, relaxed at the undoped lattice, over the host's stiffness. Against measured lattices, for 17 dopants in Si, Ge, diamond, GaAs, GaSb and two oxides, the median error in the strain over the dopants' density was 0.25 Å³, or 9%, with every sign right, which passed our check. In those oxides, Nb's in SrTiO₃ was 1% too large, and Sn's in In₂O₃ 37% too small. It has no layered host."}, {"for": ["Cl"], "about": "r²SCAN+rVV10 in VASP 6.6.1 (our patched build): the stress of an ordered supercell, relaxed at the undoped lattice, over the host's stiffness. Against measured lattices, for 17 dopants in Si, Ge, diamond, GaAs, GaSb and two oxides, the median error in the strain over the dopants' density was 0.25 Å³, or 9%, with every sign right, which passed our check. In those oxides, Nb's in SrTiO₃ was 1% too large, and Sn's in In₂O₃ 37% too small. It has no layered host. "}]}, {"quantity": "the strain across c over the dopants' density, in Å³", "methods_and_checks": [{"for": ["N", "P", "As", "Br"], "about": "r²SCAN+rVV10 in VASP 6.6.1 (our patched build): the stress of an ordered supercell, relaxed at the undoped lattice, over the host's stiffness. Against measured lattices, for 17 dopants in Si, Ge, diamond, GaAs, GaSb and two oxides, the median error in the strain over the dopants' density was 0.25 Å³, or 9%, with every sign right, which passed our check. In those oxides, Nb's in SrTiO₃ was 1% too large, and Sn's in In₂O₃ 37% too small. It has no layered host."}, {"for": ["Cl"], "about": "r²SCAN+rVV10 in VASP 6.6.1 (our patched build): the stress of an ordered supercell, relaxed at the undoped lattice, over the host's stiffness. Against measured lattices, for 17 dopants in Si, Ge, diamond, GaAs, GaSb and two oxides, the median error in the strain over the dopants' density was 0.25 Å³, or 9%, with every sign right, which passed our check. In those oxides, Nb's in SrTiO₃ was 1% too large, and Sn's in In₂O₃ 37% too small. It has no layered host. "}]}, {"quantity": "the strain along c over the dopants' density, in Å³", "methods_and_checks": [{"for": ["N", "P", "As", "Br"], "about": "r²SCAN+rVV10 in VASP 6.6.1 (our patched build): the stress of an ordered supercell, relaxed at the undoped lattice, over the host's stiffness. Against measured lattices, for 17 dopants in Si, Ge, diamond, GaAs, GaSb and two oxides, the median error in the strain over the dopants' density was 0.25 Å³, or 9%, with every sign right, which passed our check. In those oxides, Nb's in SrTiO₃ was 1% too large, and Sn's in In₂O₃ 37% too small. It has no layered host."}, {"for": ["Cl"], "about": "r²SCAN+rVV10 in VASP 6.6.1 (our patched build): the stress of an ordered supercell, relaxed at the undoped lattice, over the host's stiffness. Against measured lattices, for 17 dopants in Si, Ge, diamond, GaAs, GaSb and two oxides, the median error in the strain over the dopants' density was 0.25 Å³, or 9%, with every sign right, which passed our check. In those oxides, Nb's in SrTiO₃ was 1% too large, and Sn's in In₂O₃ 37% too small. It has no layered host. "}]}, {"quantity": "the Fermi level's depth into the valence band, in eV", "methods_and_checks": ["Plane-wave PAW calculations in VASP 6.6.1 (our patched build) of ordered supercells with the undoped lattice, on r²SCAN's structures (with rVV10 in a layered host), with no spin–orbit coupling. Our own script unfolds their bands onto the host's. The rise of the absorption edge, or of the Fermi level over the valence edge, missed our check: for 10 donors in oxides and GaN, HSE06's was always above the measured one, by a median of 0.24 eV, or 82%, and the meta-GGAs' by 0.23 to 0.29 eV. It had the right order in 39 of the 41 pairs of one lab's samples that differ by over 0.05 eV. Between two shapes of cell, for 120 donors and acceptors in r²SCAN, the dopant's effect on the Fermi level differed by a median of 0.006 eV (2% of its depth), and for one in ten by over 0.04 eV (9%). Its effect on the mass differed by under 4% of the mass for nine in ten. "], "agreement": {"margin": 0.03, "all methods": {"on_each_pair's_order": {"agree": 0, "disagree": 0, "too_close_to_tell": 1}}, "r²SCAN against HSE06": {"on_each_pair's_order": {"agree": 0, "disagree": 0, "too_close_to_tell": 1}, "mean_difference": -0.012, "mean_absolute_difference_as_percent_of_the_mean_size": 3.4}, "TASK against HSE06": {"on_each_pair's_order": {"agree": 0, "disagree": 0, "too_close_to_tell": 1}, "mean_difference": -0.0105, "mean_absolute_difference_as_percent_of_the_mean_size": 3.0}, "LAK against HSE06": {"on_each_pair's_order": {"agree": 0, "disagree": 0, "too_close_to_tell": 1}, "mean_difference": -0.023, "mean_absolute_difference_as_percent_of_the_mean_size": 6.6}}}, {"quantity": "the holes' optical mass, in free electron masses", "methods_and_checks": ["Plane-wave PAW calculations in VASP 6.6.1 (our patched build) of ordered supercells with the undoped lattice, on r²SCAN's structures (with rVV10 in a layered host), with no spin–orbit coupling. Our own script unfolds their bands onto the host's. The masses missed our check against measured plasma energies: for 10 pairs of host and dopant, HSE06's median error was 32%, and the meta-GGAs' 19 to 34%. In HSE06, Mo in In₂O₃ got no mass, and counts as a miss. P in Ge was within 1%, Sn in In₂O₃ about 10% too light, C in GaAs 45% too heavy, and Nb in SrTiO₃ 65% too light. Two labs' masses for Al in ZnO themselves differ by a factor of 1.8. Between two shapes of cell, for 120 donors and acceptors in r²SCAN, the dopant's effect on the Fermi level differed by a median of 0.006 eV (2% of its depth), and for one in ten by over 0.04 eV (9%). Its effect on the mass differed by under 4% of the mass for nine in ten."], "agreement": {"margin": 0.05, "all methods": {"on_each_pair's_order": {"agree": 0, "disagree": 0, "too_close_to_tell": 1}}, "r²SCAN against HSE06": {"on_each_pair's_order": {"agree": 0, "disagree": 0, "too_close_to_tell": 1}, "mean_difference": 0.06, "mean_absolute_difference_as_percent_of_the_mean_size": 9.4}, "TASK against HSE06": {"on_each_pair's_order": {"agree": 0, "disagree": 0, "too_close_to_tell": 1}, "mean_difference": 0.054, "mean_absolute_difference_as_percent_of_the_mean_size": 8.5}, "LAK against HSE06": {"on_each_pair's_order": {"agree": 0, "disagree": 0, "too_close_to_tell": 1}, "mean_difference": 0.068, "mean_absolute_difference_as_percent_of_the_mean_size": 10.7}}}, {"quantity": "the holes' optical mass over that of the undoped host's rigid bands with as many, less one, in %", "methods_and_checks": ["Plane-wave PAW calculations in VASP 6.6.1 (our patched build) of ordered supercells with the undoped lattice, on r²SCAN's structures (with rVV10 in a layered host), with no spin–orbit coupling. Our own script unfolds their bands onto the host's. Between two shapes of cell, for 120 donors and acceptors in r²SCAN, the dopant's effect on the Fermi level differed by a median of 0.006 eV (2% of its depth), and for one in ten by over 0.04 eV (9%). Its effect on the mass differed by under 4% of the mass for nine in ten."], "agreement": {"margin": 8.0, "all methods": {"on_each_pair's_order": {"agree": 0, "disagree": 0, "too_close_to_tell": 1}}, "r²SCAN against HSE06": {"on_each_pair's_order": {"agree": 0, "disagree": 0, "too_close_to_tell": 1}, "mean_difference": 4.5, "mean_absolute_difference_as_percent_of_the_mean_size": null}, "TASK against HSE06": {"on_each_pair's_order": {"agree": 0, "disagree": 0, "too_close_to_tell": 1}, "mean_difference": 0.0, "mean_absolute_difference_as_percent_of_the_mean_size": null}, "LAK against HSE06": {"on_each_pair's_order": {"agree": 0, "disagree": 0, "too_close_to_tell": 1}, "mean_difference": 4.5, "mean_absolute_difference_as_percent_of_the_mean_size": null}}}, {"quantity": "the rise of the vertical absorption edge with holes, at the undoped lattice, in eV", "methods_and_checks": ["Plane-wave PAW calculations in VASP 6.6.1 (our patched build) of ordered supercells with the undoped lattice, on r²SCAN's structures (with rVV10 in a layered host), with no spin–orbit coupling. Our own script unfolds their bands onto the host's. None of these functionals has the carriers' dynamical screening, which narrows a real doped crystal's gap, and only the hybrid has part of their exchange. The rise of the absorption edge, or of the Fermi level over the valence edge, missed our check: for 10 donors in oxides and GaN, HSE06's was always above the measured one, by a median of 0.24 eV, or 82%, and the meta-GGAs' by 0.23 to 0.29 eV. It had the right order in 39 of the 41 pairs of one lab's samples that differ by over 0.05 eV."], "agreement": {"margin": 0.03, "all methods": {"on_each_pair's_order": {"agree": 0, "disagree": 0, "too_close_to_tell": 1}}, "r²SCAN against HSE06": {"on_each_pair's_order": {"agree": 0, "disagree": 0, "too_close_to_tell": 1}, "mean_difference": 0.0775, "mean_absolute_difference_as_percent_of_the_mean_size": 14.2}, "TASK against HSE06": {"on_each_pair's_order": {"agree": 1, "disagree": 0}, "mean_difference": 0.015, "mean_absolute_difference_as_percent_of_the_mean_size": 2.7}, "LAK against HSE06": {"on_each_pair's_order": {"agree": 1, "disagree": 0}, "mean_difference": 0.035, "mean_absolute_difference_as_percent_of_the_mean_size": 6.4}}}, {"quantity": "the scattering potential for holes, in eV Å³", "methods_and_checks": ["Plane-wave PAW calculations in VASP 6.6.1 (our patched build) of ordered supercells with the undoped lattice, on r²SCAN's structures (with rVV10 in a layered host), with no spin–orbit coupling. Our own script unfolds their bands onto the host's. The array folds host states near the valence edge onto each other, and the dopant's self-consistent potential mixes them. The scattering potential is the root-mean-square matrix element between those that first become nearly level, about 0.61 eV from the edge and 0.37 Å⁻¹ apart, times the cell's volume. Where a second band is nearly level at the same wavevector, the mean includes the element with it too, which may be zero by symmetry. In the Born approximation the rate of scattering between them goes as its square. It isn't a mobility, and says nothing of scattering between other states. It's left out where the dopant mixes them strongly with further levels. It hasn't been checked against measurements."], "agreement": {"margin": 10.0, "all methods": {"on_each_pair's_order": {"agree": 0, "disagree": 0, "too_close_to_tell": 1}}, "r²SCAN against HSE06": {"on_each_pair's_order": {"agree": 0, "disagree": 0, "too_close_to_tell": 1}, "mean_difference": -45.0, "mean_absolute_difference_as_percent_of_the_mean_size": 18.4}, "TASK against HSE06": {"on_each_pair's_order": {"agree": 0, "disagree": 0, "too_close_to_tell": 1}, "mean_difference": -10.0, "mean_absolute_difference_as_percent_of_the_mean_size": 4.1}}}]}